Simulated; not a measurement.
{"formula": "ZrNi4Ru", "space_group": "F-43m", "property": "optical response and colour of a metal", "method": {"name": "r²SCAN", "program": "dft", "known_error": "In our tests on 21 metals, its reflectance near 633 nm missed the measured one by 4 percentage points in the median, but by 19 to 28 in copper, TiN and AuAl₂, and in an earlier test by 38 in VN."}, "notes": ["The spectrum is that of independent particles, without local fields or spin–orbit coupling. The free electrons' damping isn't calculated, but taken as 0.1 eV. The transitions between bands are smeared by 0.1 eV, and their lifetimes, which would smooth peaks and dips, are left out.", "A reflectance is a flat surface's at normal incidence, and the colour is that of its mirror reflection in daylight. They and ε are means over polarisations. The film is free-standing and has that mean ε, and the sunlight is AM1.5G. The sphere is far smaller than the wavelength, and a value for a range is a mean over photon energy. The dip is the lowest clear local minimum from 390 to 750 nm, and its place is only rough.", "These are the figures of the magnetic order that is given, and can change much with that order. The plasma energy and colour can be far off if the moments are false.", "The lowest plasmon is taken as the first energy at which ε₁ rises through zero with an ε₂ under 2, or under 5 if that zero is sharp. The strongest peak of energy loss can lie far higher. Over 8 eV ε₁ often grazes zero, so the plasmon can be many eV wide, and another zero could have counted. Its energy hasn't been tested against measurement.", "The remaining notes are on the crystal's structure and ground state.", "r²SCAN can give a metal moments that are too large, or that the real one lacks, and can choose the wrong order."], "caution": "The crystal's structure or ground state is in some doubt; see the notes after the results.", "structure": {"cell": {"a": 6.721}, "sites": [["Zr", "4a", 0, 0, 0], ["Ni", "16e", 0.6238, 0.6238, 0.6238], ["Ru", "4c", 0.25, 0.25, 0.25]], "relaxed_in": "r²SCAN", "starting_structure": "a calculated one from the Alexandria database"}, "values": {"unscreened_plasma_energy_of_free_electrons_eV": 3.0, "lowest_plasmon_eV": 9.42, "interband_onset_eV": null, "reflectance_percent": {"450 nm": 59, "550 nm": 60, "633 nm": 57, "650 nm": 58}, "permittivity_at_633_nm": {"ε1": -1.5, "ε2": 23}, "dip_in_reflectance": {"wavelength_nm": 420, "reflectance_percent": 53}, "interband_ε2": {"0.5 eV": 83, "0.75 eV": 101, "1 eV": 72, "1.25 eV": 44, "1.5 eV": 37, "2 eV": 24, "3 eV": 18, "5 eV": 9.0}, "plasmonic_quality_−ε1/ε2_at_633_nm": 0.07, "colour_CIELAB": {"L*": 81, "a*": -2, "b*": 1, "C*": 3}, "sunlight_absorbed_by_an_opaque_piece_percent": 35, "daylight_through_a_10_nm_film_percent": 17, "absorption_of_a_small_sphere_in_water_um2_per_um3": {"400 to 700 nm": 12, "700 to 1350 nm": 3.5}, "mean_interband_ε2_from_800_to_2500_nm": 68}, "ground_state": {"method": "r²SCAN", "program": "dft", "energy_above_hull_meV_per_atom": 57, "magnetic_order": "ferromagnetic"}, "notes_on_the_results": {"notes": ["The mean ε₁ first rises through zero at 0.40 eV, but with an ε₂ of 96 that is too damped to count as a plasmon. The lowest zero that is sharp, or has little loss, is the plasmon at 9.42 eV.", "The mean ε₂ of the transitions between bands is already over 1 at 0.3 eV, the lowest energy that is looked at, so no onset is given. A clear window, in which it stays under 1 just above the plasmon, is looked for only where the plasmon lies under 5 eV.", "The absorption of a small sphere of it in water has no strong, clear peak between 0.5 and 5 eV, but rises to 58 μm² per μm³ by 5 eV. The sphere's plasmon needs ε₁ near −3.5 and a small ε₂.", "The remaining notes are on the crystal's structure and ground state.", "The ground state leaves out spin–orbit coupling, which is strong on Ru, and can change or remove the moments, and with them the order and any gap."]}, "run_times": {"this_property": ["r²SCAN single point with independent-particle optics (6 atoms, 11×11×11 k-mesh, 107 bands, k·p interpolation between the k-points, spin-polarised): 2.1 min on 4 vCPUs (Intel Xeon)."]}}